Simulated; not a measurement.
{"formula": "Y8As3TeSe4", "space_group": "R-3m", "property": "optical response and colour of a metal", "method": {"name": "r²SCAN+rVV10", "program": "dft", "known_error": "In our tests on 21 metals, its reflectance near 633 nm missed the measured one by 4 percentage points in the median, but by 19 to 28 in copper, TiN and AuAl₂, and in an earlier test by 38 in VN."}, "notes": ["The spectrum is that of independent particles, without local fields or spin–orbit coupling. The free electrons' damping isn't calculated, but taken as 0.1 eV. The transitions between bands are smeared by 0.1 eV, and their lifetimes, which would smooth peaks and dips, are left out.", "A reflectance is a flat surface's at normal incidence, and the colour is that of its mirror reflection in daylight. They and ε are means over polarisations. The film is free-standing and has that mean ε, and the sunlight is AM1.5G. The sphere is far smaller than the wavelength, and a value for a range is a mean over photon energy. The dip is the lowest clear local minimum from 390 to 750 nm, and its place is only rough.", "The lowest plasmon is taken as the first energy at which ε₁ rises through zero with an ε₂ under 2, or under 5 if that zero is sharp. The strongest peak of energy loss can lie far higher."], "values": {"unscreened_plasma_energy_of_free_electrons_eV": 3.83, "least_unscreened_plasma_energy_over_polarisations_eV": 3.7, "polarisation_of_plasmon_and_onset": "none, as they are those of the mean ε", "lowest_plasmon_eV": 1.88, "interband_onset_eV": null, "width_of_clear_window_above_plasmon_eV": 0.0, "reflectance_percent": {"450 nm": 22, "550 nm": 15, "633 nm": 11, "650 nm": 16}, "permittivity_at_633_nm": {"ε1": 0.9, "ε2": 1.8}, "dip_in_reflectance": {"wavelength_nm": 610, "reflectance_percent": 9}, "interband_ε2": {"0.5 eV": 30, "0.75 eV": 22, "1 eV": 8.9, "1.25 eV": 4.0, "1.5 eV": 2.6, "2 eV": 1.6, "3 eV": 4.8, "5 eV": 8.2}, "colour_CIELAB": {"L*": 45, "a*": -4, "b*": -16, "C*": 16}, "sunlight_absorbed_by_an_opaque_piece_percent": 51, "daylight_through_a_10_nm_film_percent": 76, "width_of_hyperbolic_range_eV": 0.0, "absorption_of_a_small_sphere_in_water_um2_per_um3": {"400 to 700 nm": 13, "700 to 1350 nm": 25}, "mean_interband_ε2_from_800_to_2500_nm": 12}, "structure": {"cell": {"a": 8.253, "c": 20.071}, "sites": [["Y", "6c", 0, 0, 0.2458], ["Y", "18h", 0.1572, 0.8428, 0.084], ["As", "9d", 0.5, 0, 0.5], ["Te", "3b", 0, 0, 0.5], ["Se", "3a", 0, 0, 0], ["Se", "9e", 0.5, 0, 0]], "relaxed_in": "r²SCAN+rVV10", "starting_structure": "a calculated one from the Alexandria database"}, "ground_state": {"method": "r²SCAN+rVV10", "program": "dft", "energy_above_hull_meV_per_atom": 22, "magnetic_order": "none"}, "notes_on_the_results": {"notes": ["The free electrons' plasma energy is 3.83 eV (3.7 across c and 4.1 along c). With the transitions between bands, the lowest plasmon lies at 1.88 eV, where the mean ε₁ rises through zero and ε₂, with the free electrons' part, is 1.9. By axis, the lowest plasmons are: none under 8 eV (a zero at 1.87 eV is too damped) across c and 1.89 eV along c.", "Up to 8 eV, the mean ε₂ of the transitions between bands has a local peak of 8.7 at 5.5 eV. It is already over 1 at 0.3 eV, the lowest energy that is looked at, so no onset is given. It is over 1 at the plasmon, so no clear window, in which it would stay under 1, opens there.", "At 633 nm, depending on the polarisation, it reflects 12% across c and 8% along c, a contrast of 4 points.", "Between 0.5 and 5 eV, a small sphere of it in water absorbs with its most prominent peak at 1.63 eV, where its cross-section for each volume is 71 μm² per μm³ and ε is −3.3 + 1.7i for the polarisation that absorbs most. The sphere's plasmon needs ε₁ near −3.5 and a small ε₂.", "From 6.41 eV to 7.05 eV, ε₁ is negative for one polarisation and positive for another. But to count as hyperbolic it has to be larger in size than ε₂ in both, and no such range is 0.05 eV wide. Within that stretch it comes nearest at 6.63 eV, where ε is −0.76 + 7.9i across c and 0.66 + 7.1i along c."]}, "run_times": {"this_property": ["r²SCAN+rVV10 single point with independent-particle optics (16 atoms, 196 k-points, 98-point k-mesh for the optics, 258 bands, k·p interpolation between the k-points): 54 s on 16 vCPUs (Intel Xeon)."]}}